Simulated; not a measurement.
{"formula": "Cu2TeI4", "space_group": "I4/m", "property": "electric field gradients and quadrupole couplings", "method": {"name": "r²SCAN+rVV10", "program": "dft", "known_error": "In our tests on 74 crystals, 83 quadrupole couplings of various elements lay typically 10% from the measured ones, and within 25% four times in five, though small ones can be far off."}, "notes": ["The gradients are for atoms at rest. Vzz is the tensor's principal value of largest size. A coupling is the size of eQVzz/h, for the isotope's tabulated quadrupole moment Q (Stone, IAEA, INDC(NDS)-0833, 2021).", "Spin–orbit coupling is left out, which can move the gradients at and beside Te and I. In our tests it moved some heavy elements' by next to nothing, and Bi's in Bi₂Se₃ by over half.", "The remaining notes are on the crystal's structure and ground state.", "r²SCAN binds monovalent Cu in halides too weakly against divalent Cu and the metal, by 0.3 to 0.5 eV for each Cu atom in our tests against measurement. So it makes the real CuCl, CuBr and CuI unstable, and halides with less Cu too stable.", "r²SCAN+rVV10 puts Cu's and Ag's filled d levels too high, so such a compound's gap is typically 1 to 2 eV too narrow, and can close."], "structure": {"cell": {"a": 8.025, "c": 6.927}, "sites": [["Cu", "4d", 0, 0.5, 0.25], ["Te", "2a", 0, 0, 0], ["I", "8h", 0.1746, 0.3323, 0]], "relaxed_in": "r²SCAN+rVV10", "starting_structure": "a calculated one from the Alexandria database"}, "values": {"sites": {"Cu": {"Vzz_1e21_V_per_m2": -0.54, "asymmetry": 0.0, "Vzz_axis": "along c", "isotope": "63Cu", "quadrupole_coupling_size_MHz": 2.87, "highest_NQR_line_MHz": 1.44}, "Te": {"Vzz_1e21_V_per_m2": -132, "asymmetry": 0.0}, "I": {"Vzz_1e21_V_per_m2": 32.9, "asymmetry": 0.1, "isotope": "127I", "quadrupole_coupling_size_MHz": 548, "highest_NQR_line_MHz": 164}}}, "ground_state": {"method": "r²SCAN+rVV10", "program": "dft", "energy_above_hull_meV_per_atom": 57, "magnetic_order": "none"}, "notes_on_the_results": {"notes": ["By Löwdin's projections, Cu's d orbitals hold 9.88 electrons, and dxy + dx²−y² − (dxz + dyz)/2 − dz² is +0.01, with z along the axis of Vzz. These counts move charge from anions to cations, so they compare only between sites with like neighbours, and to about 0.03 electron. A positive imbalance makes Vzz more positive, but uneven p orbitals, which aren't counted, often outweigh it."]}, "run_times": {"this_property": ["r²SCAN+rVV10 single point with electric field gradients (7 atoms, 192 k-points): 46 s on 4 vCPUs (Intel Xeon).", "r²SCAN+rVV10 single point (7 atoms, 192 k-points): 23 s on 4 vCPUs (AMD EPYC).", "Together these used 4.6 vCPU-minutes."]}}